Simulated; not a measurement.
{"material": "Be(0001) on MoSi₂(001) (molybdenum disilicide structure)", "family": "metal films on silicides and a germanide", "design": {"metal": "Be(0001)", "substrate": "MoSi2(001)"}, "interface": "Be(0001) on MoSi₂(001) (molybdenum disilicide structure)", "metal_structure": "hcp", "model": "A clean film on a clean face, at 0 K. It is strained to a common cell with at least six of its atoms to a layer, and never to a smaller one or a multiple of that, even where the two lattices match, so it usually meets the face at many different sites. The work of adhesion is the work to part them, or twice the metal's surface energy if that is less. The contact angle follows from it by the Young–Dupré equation.", "method": "r²SCAN+rVV10 with PAW at 450 eV, in the DFT code. The learned potential PET-MAD searched for the face's reconstruction and the film's placing, and DFT relaxed the lowest that it found, with the ceramic's lower half held and the film's outer layers rigid. There is no dipole correction. Each material's crystal and surface energy, and an insulator's band edges, were calculated once beforehand, and aren't among this design's timed runs.", "check_against_measurements": {"summary": "No measurement of wetting was found for these crystals, so the values are unchecked. On insulating oxides and halides, the same method's changes were 0.73 J/m² off, against 0.84 for predicting none.", "properties": {}}, "work_of_adhesion_J_per_m2": 2.47, "work_to_part_J_per_m2": 2.47, "work_to_part_before_sides_relax_J_per_m2": 2.62, "work_to_part_by_PET_MAD_J_per_m2": 1.68, "given_back_as_sides_relax_J_per_m2": {"film": 0.11, "ceramic": 0.04}, "contact_angle_degrees": 76, "metal_surface_energy_J_per_m2": 1.99, "ceramic_surface_energy_mean_of_both_faces_J_per_m2": 2.74, "first_layer_above_highest_ceramic_atom_angstrom": 1.93, "first_layer_to_nearest_ceramic_atom": {"Be–Si": {"least_angstrom": 2.14, "mean_angstrom": 2.36, "film_atoms": 16, "film_atoms_near_the_least": 14, "near_means_within_angstrom": 0.35}, "Be–Mo": {"least_angstrom": 3.06, "mean_angstrom": 3.48, "film_atoms": 16, "film_atoms_near_the_least": 7, "near_means_within_angstrom": 0.35}}, "in_the_top_angstrom_of_a_cell_of_the_bare_face": "1 Si", "area_angstrom2": 71.5, "film_principal_strains": [0.0106, 0.0002], "angle_as_laid_between_film_shortest_in_plane_bond_and_face_shortest_repeat_degrees": 15.3, "k_mesh": [6, 2, 1], "crystals": ["MoSi₂ is indexed in I4/mmm, with a = 3.197 Å, c = 7.811 Å, as DFT relaxed it. It started from the Crystallography Open Database's entry 1010282, which PET-MAD relaxed first."], "structure_relaxed_by_PET_MAD": {"cell_angstrom": [[3.197, 3.197, 0.0], [-12.787, 9.59, 0.0], [0.0, 0.0, 28.662]], "elements": ["Si", "Si", "Si", "Si", "Si", "Si", "Si", "Mo", "Mo", "Mo", "Mo", "Mo", "Mo", "Mo", "Si", "Si", "Si", "Si", "Si", "Si", "Si", "Si", "Si", "Si", "Si", "Si", "Si", "Si", "Mo", "Mo", "Mo", "Mo", "Mo", "Mo", "Mo", "Si", "Si", "Si", "Si", "Si", "Si", "Si", "Si", "Si", "Si", "Si", "Si", "Si", "Si", "Mo", "Mo", "Mo", "Mo", "Mo", "Mo", "Mo", "Si", "Si", "Si", "Si", "Si", "Si", "Si", "Be", "Be", "Be", "Be", "Be", "Be", "Be", "Be", "Be", "Be", "Be", "Be", "Be", "Be", "Be", "Be", "Be", "Be", "Be", "Be", "Be", "Be", "Be", "Be", "Be", "Be", "Be", "Be", "Be", "Be", "Be", "Be", "Be", "Be", "Be", "Be", "Be", "Be", "Be", "Be", "Be", "Be", "Be", "Be", "Be", "Be", "Be", "Be", "Be", "Be", "Be", "Be", "Be", "Be", "Be", "Be", "Be", "Be", "Be", "Be", "Be", "Be", "Be", "Be"], "positions_angstrom": [[-7.992, 11.189, 5.5], [-4.795, 7.992, 5.5], [-7.992, 7.992, 5.5], [-1.598, 4.795, 5.5], [-4.795, 4.795, 5.5], [1.598, 1.599, 5.5], [-1.598, 1.599, 5.5], [-9.59, 9.59, 6.724], [-6.393, 6.394, 6.724], [-6.393, 9.59, 6.724], [-3.197, 3.197, 6.724], [-3.197, 6.394, 6.724], [0.0, 0.0, 6.724], [0.0, 3.197, 6.724], [-7.992, 11.189, 8.0], [-4.795, 7.992, 8.0], [-7.992, 7.992, 8.0], [-1.598, 4.795, 8.0], [-4.795, 4.795, 8.0], [1.599, 1.599, 8.0], [-1.598, 1.599, 8.0], [-9.59, 9.59, 9.302], [-6.393, 6.394, 9.302], [-6.393, 9.59, 9.302], [-3.196, 3.197, 9.302], [-3.196, 6.394, 9.302], [0.0, 0.0, 9.302], [0.0, 3.197, 9.302], [-7.992, 11.189, 10.603], [-4.795, 7.992, 10.603], [-7.992, 7.992, 10.603], [-1.598, 4.795, 10.603], [-4.795, 4.795, 10.603], [1.598, 1.598, 10.603], [-1.598, 1.598, 10.603], [-9.592, 9.588, 11.887], [-6.396, 6.396, 11.886], [-6.396, 9.59, 11.895], [-3.196, 3.2, 11.888], [-3.197, 6.396, 11.89], [-0.0, 0.001, 11.891], [0.002, 3.198, 11.887], [-7.999, 11.182, 13.196], [-4.799, 7.993, 13.196], [-7.994, 7.99, 13.194], [-1.592, 4.795, 13.181], [-4.795, 4.801, 13.182], [1.598, 1.598, 13.184], [-1.599, 1.602, 13.188], [-9.601, 9.581, 14.438], [-6.397, 6.39, 14.443], [-6.395, 9.588, 14.482], [-3.194, 3.202, 14.458], [-3.189, 6.395, 14.47], [-12.795, 9.601, 14.468], [0.001, 3.198, 14.459], [-8.044, 11.178, 15.755], [-4.784, 7.949, 15.758], [-7.984, 8.0, 15.741], [-1.589, 4.8, 15.727], [-4.776, 4.806, 15.73], [-11.172, 11.191, 15.721], [-1.614, 1.618, 15.75], [-1.015, 1.196, 17.882], [0.605, 2.776, 17.63], [-1.608, 3.394, 17.713], [-3.817, 3.99, 17.773], [-0.017, 4.985, 17.696], [-2.199, 5.571, 17.82], [-4.411, 6.202, 17.717], [-6.609, 6.791, 17.621], [-8.777, 7.396, 17.823], [-2.811, 7.799, 17.765], [-5.002, 8.38, 17.909], [-7.186, 8.986, 17.75], [-9.368, 9.581, 17.552], [-11.58, 10.202, 17.792], [-7.788, 11.184, 17.922], [-9.982, 11.789, 17.72], [0.269, 1.531, 19.567], [1.853, 3.106, 19.555], [-0.332, 3.715, 19.526], [-2.532, 4.306, 19.574], [-1.946, 2.131, 19.603], [-0.928, 5.909, 19.563], [-3.133, 6.514, 19.546], [-5.323, 7.085, 19.581], [-7.496, 7.699, 19.596], [-4.718, 4.908, 19.616], [-6.905, 5.515, 19.571], [-5.931, 9.318, 19.577], [-8.126, 9.885, 19.568], [-10.299, 10.504, 19.556], [-9.702, 8.323, 19.572], [-8.738, 12.127, 19.582], [-1.002, 1.188, 21.377], [0.596, 2.786, 21.377], [-1.601, 3.386, 21.377], [-3.799, 3.985, 21.377], [-0.003, 4.984, 21.377], [-2.201, 5.583, 21.377], [-4.399, 6.183, 21.377], [-6.596, 6.782, 21.377], [-8.794, 7.381, 21.377], [-2.8, 7.781, 21.377], [-4.998, 8.38, 21.377], [-7.196, 8.98, 21.377], [-9.393, 9.579, 21.377], [-11.591, 10.178, 21.377], [-7.795, 11.178, 21.377], [-9.993, 11.777, 21.377], [0.263, 1.521, 23.162], [1.862, 3.119, 23.162], [-0.336, 3.718, 23.162], [-2.534, 4.318, 23.162], [-1.934, 2.12, 23.162], [-0.936, 5.916, 23.162], [-3.133, 6.516, 23.162], [-5.331, 7.115, 23.162], [-7.529, 7.714, 23.162], [-4.732, 4.917, 23.162], [-6.929, 5.517, 23.162], [-5.93, 9.313, 23.162], [-8.128, 9.912, 23.162], [-10.326, 10.512, 23.162], [-9.726, 8.314, 23.162], [-8.728, 12.11, 23.162]]}, "structure_relaxed_by_DFT": {"cell_angstrom": [[3.197, 3.197, 0.0], [-12.787, 9.59, 0.0], [0.0, 0.0, 28.662]], "elements": ["Si", "Si", "Si", "Si", "Si", "Si", "Si", "Mo", "Mo", "Mo", "Mo", "Mo", "Mo", "Mo", "Si", "Si", "Si", "Si", "Si", "Si", "Si", "Si", "Si", "Si", "Si", "Si", "Si", "Si", "Mo", "Mo", "Mo", "Mo", "Mo", "Mo", "Mo", "Si", "Si", "Si", "Si", "Si", "Si", "Si", "Si", "Si", "Si", "Si", "Si", "Si", "Si", "Mo", "Mo", "Mo", "Mo", "Mo", "Mo", "Mo", "Si", "Si", "Si", "Si", "Si", "Si", "Si", "Be", "Be", "Be", "Be", "Be", "Be", "Be", "Be", "Be", "Be", "Be", "Be", "Be", "Be", "Be", "Be", "Be", "Be", "Be", "Be", "Be", "Be", "Be", "Be", "Be", "Be", "Be", "Be", "Be", "Be", "Be", "Be", "Be", "Be", "Be", "Be", "Be", "Be", "Be", "Be", "Be", "Be", "Be", "Be", "Be", "Be", "Be", "Be", "Be", "Be", "Be", "Be", "Be", "Be", "Be", "Be", "Be", "Be", "Be", "Be", "Be", "Be", "Be", "Be"], "positions_angstrom": [[-7.992, 11.189, 5.5], [-4.795, 7.992, 5.5], [-7.992, 7.992, 5.5], [-1.598, 4.795, 5.5], [-4.795, 4.795, 5.5], [1.598, 1.599, 5.5], [-1.598, 1.599, 5.5], [-9.59, 9.59, 6.724], [-6.393, 6.394, 6.724], [-6.393, 9.59, 6.724], [-3.197, 3.197, 6.724], [-3.197, 6.394, 6.724], [0.0, 0.0, 6.724], [0.0, 3.197, 6.724], [-7.992, 11.189, 8.0], [-4.795, 7.992, 8.0], [-7.992, 7.992, 8.0], [-1.598, 4.795, 8.0], [-4.795, 4.795, 8.0], [1.599, 1.599, 8.0], [-1.598, 1.599, 8.0], [-9.59, 9.59, 9.302], [-6.393, 6.394, 9.302], [-6.393, 9.59, 9.302], [-3.196, 3.197, 9.302], [-3.196, 6.394, 9.302], [0.0, 0.0, 9.302], [0.0, 3.197, 9.302], [-7.992, 11.189, 10.603], [-4.795, 7.992, 10.603], [-7.992, 7.992, 10.603], [-1.598, 4.795, 10.603], [-4.795, 4.795, 10.603], [1.598, 1.598, 10.603], [-1.598, 1.598, 10.603], [-9.588, 9.59, 11.902], [-6.396, 6.398, 11.902], [-6.392, 9.594, 11.909], [-3.195, 3.201, 11.902], [-3.196, 6.398, 11.905], [0.004, 0.0, 11.907], [0.006, 3.196, 11.903], [-7.989, 11.185, 13.221], [-4.799, 7.999, 13.218], [-7.986, 7.998, 13.216], [-1.591, 4.8, 13.208], [-4.791, 4.803, 13.21], [1.604, 1.604, 13.213], [-1.592, 1.604, 13.214], [-9.592, 9.592, 14.46], [-6.386, 6.39, 14.469], [-6.376, 9.59, 14.524], [-3.192, 3.208, 14.496], [-3.179, 6.394, 14.519], [-12.793, 9.612, 14.512], [-0.0, 3.213, 14.497], [-8.018, 11.179, 15.803], [-4.788, 7.966, 15.799], [-7.974, 8.01, 15.761], [-1.609, 4.826, 15.763], [-4.76, 4.792, 15.759], [-11.18, 11.211, 15.757], [-1.587, 1.605, 15.784], [-1.016, 1.175, 17.874], [0.606, 2.755, 17.656], [-1.611, 3.368, 17.662], [-3.81, 3.966, 17.739], [-0.027, 4.965, 17.647], [-2.201, 5.557, 17.797], [-4.421, 6.197, 17.681], [-6.617, 6.779, 17.612], [-8.806, 7.398, 17.801], [-2.834, 7.787, 17.719], [-5.013, 8.375, 17.906], [-7.204, 8.998, 17.739], [-9.398, 9.563, 17.512], [-11.6, 10.185, 17.78], [-7.82, 11.182, 17.932], [-9.998, 11.785, 17.718], [0.264, 1.528, 19.568], [1.838, 3.093, 19.558], [-0.344, 3.709, 19.521], [-2.537, 4.299, 19.566], [-1.959, 2.122, 19.598], [-0.939, 5.899, 19.56], [-3.138, 6.503, 19.544], [-5.326, 7.07, 19.572], [-7.501, 7.685, 19.585], [-4.726, 4.897, 19.604], [-6.902, 5.501, 19.567], [-5.938, 9.309, 19.577], [-8.136, 9.87, 19.571], [-10.304, 10.488, 19.555], [-9.705, 8.314, 19.575], [-8.748, 12.117, 19.595], [-1.007, 1.181, 21.384], [0.591, 2.78, 21.384], [-1.607, 3.379, 21.384], [-3.804, 3.978, 21.384], [-0.008, 4.977, 21.384], [-2.206, 5.577, 21.384], [-4.404, 6.176, 21.384], [-6.602, 6.776, 21.384], [-8.799, 7.375, 21.384], [-2.806, 7.775, 21.384], [-5.003, 8.374, 21.384], [-7.201, 8.973, 21.384], [-9.399, 9.573, 21.384], [-11.596, 10.172, 21.384], [-7.8, 11.171, 21.384], [-9.998, 11.77, 21.384], [0.258, 1.514, 23.169], [1.856, 3.113, 23.169], [-0.341, 3.712, 23.169], [-2.539, 4.311, 23.169], [-1.94, 2.114, 23.169], [-0.941, 5.91, 23.169], [-3.138, 6.509, 23.169], [-5.336, 7.109, 23.169], [-7.534, 7.708, 23.169], [-4.737, 4.911, 23.169], [-6.935, 5.51, 23.169], [-5.936, 9.306, 23.169], [-8.133, 9.906, 23.169], [-10.331, 10.505, 23.169], [-9.732, 8.307, 23.169], [-8.733, 12.103, 23.169]]}, "run_times": ["search of a film's placings with PET-MAD (127 atoms): 71 s on 16 vCPUs (AMD EPYC).", "r²SCAN+rVV10 relaxation of a slab, 5 runs (63 to 127 atoms): 37 to 278 s each on 16 vCPUs (AMD EPYC, Intel Xeon)."]}